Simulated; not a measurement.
{"formula": "YNi4CuSn2", "space_group": "R-3m", "property": "Bader charges", "method": {"name": "r²SCAN, with Bader's analysis of the density", "program": "our DFT code", "known_error": "In our tests on over 100 crystals, our DFT code's and VASP's mean charges of an element differed by 0.01 e in the median, and by about 0.3 e at most, in perchlorates, where our DFT code's match a calculation with all the electrons."}, "notes": ["Sites are numbered by element in the order of the structure's list, and are given only where an element's atoms differ by 0.05 e or more.", "A Bader charge is not an oxidation state: in a salt it's usually smaller, and in an alloy it also counts how the atoms share the space.", "Our own script averages the atoms' charges, and gives any maximum of the density on a bond between two like atoms of a non-metal or metalloid to those atoms.", "Electrons between the atoms, as in an electride, count as an atom's unless the density has a maximum there.", "The values leave out spin–orbit coupling."], "values": {"mean_charges_e": {"Y": 1.69, "Ni": -0.5, "Cu": 0.01, "Sn": 0.15}, "charges_of_unlike_sites_e": {"Ni1": -0.22, "Ni2": -0.78}, "mean_basin_volumes_Å3": {"Y": 15.8, "Ni": 14.9, "Cu": 11.5, "Sn": 18.9}}, "structure": {"cell": {"a": 4.195, "c": 24.573}, "sites": [["Y", "3a", 0, 0, 0], ["Ni", "6c", 0, 0, 0.1331], ["Ni", "6c", 0, 0, 0.4035], ["Cu", "3b", 0, 0, 0.5], ["Sn", "6c", 0, 0, 0.2402]], "relaxed_in": "r²SCAN", "starting_structure": "a calculated one from the Alexandria database"}, "ground_state": {"method": "r²SCAN", "program": "our DFT code", "energy_above_hull_meV_per_atom": 91, "magnetic_order": "none"}, "run_times": {"this_property": ["Our DFT code, r²SCAN single point with Bader charges (8 atoms, 722 k-points): 23 s on 4 vCPUs (AMD EPYC)."]}}